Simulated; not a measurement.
{"material": "amorphous Ge₃₂Se₄₄.₉S₂₃.₁", "family": "chalcogenide glasses", "design": {"Ge": 32, "As": 0, "Sb": 0, "Si": 0, "Ga": 0, "chalcogens": {"Se": 66, "S": 34}}, "nominal_atomic_percent": {"Ge": 32, "Se": 44.88, "S": 23.12}, "method": "A learned potential (a NEP fitted to r²SCAN-D3) cooled 16 melts of about 400 atoms from 1400 K at 0.5 K/ps in LAMMPS. The melts were cooled under 0.1 GPa, which was then released. The densities and neighbours are the potential's, at 300 K, over the 16 that stayed amorphous. The mean coordination counts an atom's neighbours, which lie within 1.18 times the sum of the covalent radii. The neighbours are counted in the same way. The rest are means over small cells, which the potential quenched faster. r²SCAN-D3 in the DFT code relaxed the atoms without spin, in a cell whose volume the potential had set, and HSE06 was run on the result. A gap lies between a cell's highest filled and lowest empty levels at Γ. The gap without tail states leaves about four orbitals per hundred atoms out of each band. The formation energy is from the elements' crystals, with no correction. The quench is many orders of magnitude faster than any real melt's, and the glass has no hydrogen or pores, so a deposited film may be denser or lighter. This composition may crystallise or unmix when it is really melted. In tests r²SCAN-D3 lowered the potential's resting cells by 20 to 75 meV/atom, so the potential's structures are approximate.", "check_against_measurements": {"summary": "This method's density was compared with 44 bulk chalcogenide glasses. It was 5% low on average and 12% low at worst, and a change between any two was off by 4.4% (root mean square). Between like glasses of one series it did no better than keeping the volume of an atom constant. The error follows the composition, for a reason that is unchecked. Ge–As–Se glasses with at most 25% Ge and at least 60% Se were 6 to 10% too light and GeS₂ 12%, while selenides with 33 to 40% Ge were within 2%, glasses with Ga within about 3%, and tellurides 0 to 5% too light. The number density is the same quantity over the known mean mass, so it has the same errors. No deposited film was compared, and nor was any gap, formation energy or coordination number.", "properties": {"density": {"bar": "met", "least_change_taken_as_resolved": "13%"}, "number density": {"bar": "met", "least_change_taken_as_resolved": "13%"}}}, "density_g_per_cm3": {"mean": 3.437, "standard_error": 0.018}, "atoms_per_nm3": {"mean": 31.318, "standard_error": 0.166}, "mean_coordination": {"mean": 2.647, "standard_error": 0.002}, "formation_energy_ev_per_atom": {"mean": -0.217, "standard_error": 0.005}, "r2scan_gap_ev": {"mean": 1.129, "standard_error": 0.13}, "r2scan_gap_without_tail_states_ev": {"mean": 1.884, "standard_error": 0.068}, "hse06_gap_ev": {"mean": 1.67, "standard_error": 0.141}, "hse06_gap_without_tail_states_ev": {"mean": 2.511, "standard_error": 0.075}, "each_glass_density_g_per_cm3": [3.408, 3.4, 3.451, 3.608, 3.463, 3.48, 3.412, 3.247, 3.419, 3.437, 3.479, 3.446, 3.399, 3.39, 3.497, 3.458], "neighbours": {"Ge": {"Ge": {"number": 0.021, "distance_angstrom": 2.678}, "S": {"number": 1.401, "distance_angstrom": 2.246}, "Se": {"number": 2.563, "distance_angstrom": 2.391}}, "S": {"Ge": {"number": 1.939, "distance_angstrom": 2.246}, "S": {"number": 0.004, "distance_angstrom": 2.009}, "Se": {"number": 0.061, "distance_angstrom": 2.211}}, "Se": {"Ge": {"number": 1.828, "distance_angstrom": 2.391}, "S": {"number": 0.031, "distance_angstrom": 2.211}, "Se": {"number": 0.165, "distance_angstrom": 2.379}}}, "small_cells": {"asked": 6, "relaxed": 6, "with_hse06": 6, "whose_relaxation_ended_early": 0, "with_crystalline_order": 0}, "run_times": ["a learned potential's quench at 0.5 K/ps in LAMMPS, 4 melts to a run, 4 runs (399 to 401 atoms): 4,319 to 4,826 s each on 4 vCPUs (Intel Xeon).", "a learned potential's quench of 6 small cells in LAMMPS (78 atoms): 209 s on 4 vCPUs (AMD EPYC).", "r²SCAN-D3 relaxation, 6 runs (78 atoms): 96 to 298 s each on 16 vCPUs (AMD EPYC, Intel Xeon).", "r²SCAN-D3 single point, 6 runs (78 atoms): 8 to 19 s each on 16 vCPUs (AMD EPYC).", "HSE06 single point, 6 runs (78 atoms): 25 to 57 s each on 16 vCPUs (AMD EPYC, Intel Xeon)."]}